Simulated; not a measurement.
{"property": "core-level binding energies and their shifts (XPS)", "surface": "dried amorphous SiO₂, with strained, exposed Si and 1.4 free OH per nm²", "species": "SiHMe3 (trimethylsilane), after a reaction on the surface. It is split into C3H9Si (bonded to the surface's O) and H (bonded to the surface's Si). Within the adsorbate 1 Si–H bond opened. Within the slab 1 Si–O bond opened.", "structure_from": "r²SCAN+rVV10 in our DFT code relaxed it, after a search with a learned potential. That search was for the whole adsorbate and met this product on the way, so other products may lie lower, and the barrier to it wasn't calculated.", "series": ["Core levels of the products of the adsorption of trimethylsilyl compounds, Me3SiX, on dried amorphous SiO₂, with strained, exposed Si and 1.4 free OH per nm², changing the group X", "Core levels of the products of the adsorption of the methylsilanes on dried amorphous SiO₂, with strained, exposed Si and 1.4 free OH per nm², changing the number of methyl groups", "Core levels of the products of the adsorption of SiHMe3 on amorphous SiO₂, changing how the surface is ended"], "slab": "The slab was cut from a glass that the learned potential PET-MAD-S 1.6 quenched from the melt, and that r²SCAN+rVV10 relaxed to zero stress. Its lower part is held, and the cut bonds there are capped with H or OH. That potential chose which silanols to condense, and annealed the top, and r²SCAN+rVV10 then chose among several forms. Here its cell has 58 O, 30 Si, 18 H and 3 C in all, on 1.45 nm², which makes 0.69 of the added species per nm². This is one patch of 1.5 nm² of one glass, whose sites differ from each other and from other patches'. It has strained small rings, and hollows about 5 Å deep. Its two silanols are a vicinal pair, with no hydrogen bond. One top Si is strongly flattened, and may be unusually reactive. The clean face is metastable, as a rearranged form of a slab of 95 atoms lies about 2.4 eV lower in r²SCAN+rVV10.", "definition": "A binding energy is the energy that takes one electron out of that atom's core shell, with the other electrons relaxed and the nuclei held, as in the main line of an X-ray photoelectron spectrum (XPS). It counts from the clean face's vacuum level, with the substrate's own lines held where they are on the clean face, as spectra are aligned in practice. A measured spectrum counts from the sample's Fermi level, and so lies several eV lower, so it's the distances between the lines here, the substrate's included, that compare with one. A shift is this line less the other, so that a positive one is a higher binding energy. Its initial-state part is the change in the depth of the shell's Kohn–Sham level without a hole, and its final-state part is the rest, which is negative where the hole is better screened. Satellites, multiplets and vibrations are left out.", "method": "Plane-wave PAW DFT in VASP 6.6.1, in r²SCAN, HSE06 and PBEsol, all on that one structure, with a cutoff of 450 eV, real-space projectors, Gaussian smearing of 0.05 eV, the Γ point, and the Coulomb kernel cut off across the vacuum. The PAW files are O, Si_GW, H and C. Each energy is the difference of two self-consistent total energies, with and without the hole (ΔSCF). The hole is spherical and has no spin, and the rest of the core is frozen. The runs have no spin. The electron leaves the slab. Our own classical correction turns the thin slab, with a hole in every cell, into a thick solid with one hole. It treats the hole as a charge in a layered dielectric (after Komsa and Pasquarello, Phys. Rev. Lett. 110, 095505, 2013), whose permittivity is the slab's own answer to a field in r²SCAN. With a hole the bands' fillings are held, with few or no empty bands, so VASP's warnings of too few bands and of their order are expected. The energy is minimised until a step gains under 3 meV, or for at most 16 steps (twice, if those still gain over 30), in PBEsol from the ground state's orbitals, and then in each other functional from the last one's. That aims at the state which grows out of the ground state, though where the hole pulls an empty level down, electrons can drift into it. Charges are Bader's, from critic2, and count the hole's own. They're only a rough guide to a shift, since a hole makes its atom's basin swell, and the border between two atoms of one element moves easily. So a species' gain of Bader electrons overstates what the hole draws from the slab, most of all where its atom is bonded to the surface. A bond here is a distance within about 0.4 Å of the sum of two covalent radii. For H that is 0.3 Å, so a line's fragment may be named without an H that bridges to the surface.", "scale": "The calculation gives only differences, so each functional is made to match one measured line of each element, which no shift depends on: Si 2p3/2 at 107.1 eV in SiH4 gas (our estimate from the 107.3 eV that Ozaki et al., 2016 give for Si 2p, which we take for the doublet's centre); C 1s at 290.84 eV in CH4 gas (as given by Wang and Chong, 2025); O 1s at 539.9 eV in H2O gas (as given by Ozaki et al., 2016).", "known_errors": "Our lab check was on OH, water and small molecules on oxides, half of them on TiO₂. r²SCAN missed 14 measured shifts between two lines of one element in one sample by 0.30 eV on average, or 11% of their mean size (HSE06 by 0.31 eV and PBEsol by 0.29 eV), and by 1.1 at most, and had the right sign in 14 of the 14 of 0.2 eV or more. It missed 4 distances between lines of unlike elements by 0.34 eV on average, or 0.16% (HSE06 by 0.26 eV and PBEsol by 0.53 eV), and by 0.5 at most. That met our own marks. It had no case like this one, with such a species on this sort of substrate, so these values' errors may be larger. On the molecules by which we chose the PAW files, r²SCAN's shifts differed on average from those of all-electron PySCF, whose whole core relaxes, by 0.18 eV for Si (7%; 6 molecules; 0.11 eV in the final-state part alone), 0.05 eV for C (1%; 10 molecules; 0.03 eV in the final-state part alone) and 0.03 eV for O (2%; 8 molecules; 0.05 eV in the final-state part alone). In tests on a few insulators and semiconductors, a line moved by 0.03 eV on average and 0.16 at most with the holes twice as far apart, at the same coverage (21 holes, in PBEsol); by 0.03 eV on average and 0.10 at most with a thicker slab (9 holes, in PBEsol); by 0.01 eV on average and 0.08 at most with a finer k-mesh (15 holes, in PBEsol); by 0.03 eV on average and 0.13 at most with a cutoff of 600 eV and exact projectors (9 holes, in r²SCAN). Between our thin slabs of one compound, the distance of the substrate's own lines from each other varies by up to about 0.4 eV (0.7 in SrTiO₃). No shift of a surface species from a free molecule was checked against measurements, and such a one also has the error of the face's vacuum level. The lines are for this coverage, and include the field of the species in the other cells. In three PBEsol tests outside metals, a quarter of the coverage moved a line by 0.14 to 0.37 eV, or 14 to 27% of the species' change to the vacuum level. A line also depends on its structure: bonds 0.02 Å shorter moved one molecule's Hf 4f by 0.22 eV.", "substrate": {"about": "Its own lines are of a hole on one atom near the clean slab's middle, which is only 5 Å under its outermost atoms, moved by their initial-state shifts to the mean of that element's atoms there.", "binding_energy_eV": {"Si 2p3/2": {"r²SCAN": 108.81, "HSE06": 108.85, "PBEsol": 108.57}, "O 1s": {"r²SCAN": 538.17, "HSE06": 538.16, "PBEsol": 538.18}}, "standard_deviation_of_those_atoms'_levels_in_r²SCAN_eV": {"Si": 0.18, "O": 0.16}, "electronic_permittivity_in_the_slab's_middle_in_r²SCAN": 2.3, "change_of_the_vacuum_level_from_the_clean_face's_in_r²SCAN_eV": -0.35}, "lines": [{"line": "Si 2p3/2", "atom": "Si1", "which_is": "Si in C3H9Si, bonded to 3 C, and to O of the surface", "atoms_like_it_with_itself": 1, "bond_lengths_ang": {"C": [1.86, 1.86, 1.87], "surface O": [1.65]}, "height_over_the_clean_face's_outermost_heavy_atom_ang": 0.5, "binding_energy_eV": {"r²SCAN": 106.56, "HSE06": 106.58, "PBEsol": 106.5}, "shifts": [{"from": "the substrate's own line", "eV": {"r²SCAN": -2.25, "HSE06": -2.27, "PBEsol": -2.07}, "initial-state_part_in_r²SCAN_eV": -2.02, "final-state_part_in_r²SCAN_eV": -0.23}, {"from": "free SiHMe3's Si bonded to H and 3 C", "eV": {"r²SCAN": 0.59, "HSE06": 0.6, "PBEsol": 0.51}, "initial-state_part_in_r²SCAN_eV": 1.22, "final-state_part_in_r²SCAN_eV": -0.63}], "in_r²SCAN": {"bader_charge_without_and_with_the_hole_e": [2.9, 2.25], "species'_gain_of_bader_electrons_with_the_hole": 0.2, "correction_for_the_hole's_images_already_included_eV": 2.38}}, {"line": "C 1s", "atom": "C2", "which_is": "C in C3H9Si, bonded to 3 H and Si", "atoms_like_it_with_itself": 3, "bond_lengths_ang": {"H": [1.09, 1.09, 1.1], "Si": [1.86]}, "height_over_the_clean_face's_outermost_heavy_atom_ang": -0.1, "binding_energy_eV": {"r²SCAN": 289.64, "HSE06": 289.67, "PBEsol": 289.65}, "shifts": [{"from": "free SiHMe3's C bonded to 3 H and Si", "eV": {"r²SCAN": -0.28, "HSE06": -0.27, "PBEsol": -0.33}, "initial-state_part_in_r²SCAN_eV": 0.58, "final-state_part_in_r²SCAN_eV": -0.86}], "in_r²SCAN": {"bader_charge_without_and_with_the_hole_e": [-0.69, -1.42], "species'_gain_of_bader_electrons_with_the_hole": 0.08, "correction_for_the_hole's_images_already_included_eV": 2.33}}, {"line": "O 1s", "atom": "O3", "which_is": "surface O bonded to Si, and to Si of the species", "atoms_like_it_with_itself": 1, "bond_lengths_ang": {"Si": [1.6], "species Si": [1.65]}, "height_over_the_clean_face's_outermost_heavy_atom_ang": -0.9, "binding_energy_eV": {"r²SCAN": 537.44, "HSE06": 537.39, "PBEsol": 537.45}, "shifts": [{"from": "the substrate's own line", "eV": {"r²SCAN": -0.73, "HSE06": -0.77, "PBEsol": -0.72}, "initial-state_part_in_r²SCAN_eV": -0.6, "final-state_part_in_r²SCAN_eV": -0.13}], "in_r²SCAN": {"bader_charge_without_and_with_the_hole_e": [-1.63, -0.91], "correction_for_the_hole's_images_already_included_eV": 2.27}}, {"line": "Si 2p3/2", "atom": "Si4", "which_is": "surface Si bonded to H and 3 O", "atoms_like_it_with_itself": 1, "bond_lengths_ang": {"H": [1.47], "O": [1.62, 1.62, 1.64]}, "height_over_the_clean_face's_outermost_heavy_atom_ang": -1.4, "binding_energy_eV": {"r²SCAN": 108.54, "HSE06": 108.59, "PBEsol": 108.34}, "shifts": [{"from": "the substrate's own line", "eV": {"r²SCAN": -0.27, "HSE06": -0.27, "PBEsol": -0.23}, "initial-state_part_in_r²SCAN_eV": -0.33, "final-state_part_in_r²SCAN_eV": 0.06}], "in_r²SCAN": {"bader_charge_without_and_with_the_hole_e": [3.1, 3.08], "correction_for_the_hole's_images_already_included_eV": 2.18}}], "agreement_of_the_functionals": {"shifts_whose_sign_they_agree_on": 5, "shifts_whose_sign_they_disagree_on": 0, "their_mean_span": "0.09 eV, or 11% of the shifts' mean size"}, "clean_face's_top_atoms'_binding_energies_in_r²SCAN_eV": ["O bonded to H and Si, 0.3 Å deep: 538.64", "Si bonded to 4 O, 1.1 Å deep: 109.34", "O bonded to 2 Si, 1.6 Å deep: 537.91"], "structure": {"about": "In Å, with z along the outward normal. The atoms with lines are numbered, and the rest of the species and the slab's nearest atoms follow.", "cell_ang": [[12.048, 0.0, 0.0], [-0.184, 12.041, 0.0], [0.0, 0.0, 23.0]], "atoms": ["Si1 0.00 0.00 0.00", "C2 1.48 -1.00 -0.52", "O3 -0.40 0.92 -1.31", "Si4 2.62 2.91 -1.90", "H 1.33 -1.43 -1.52", "H 1.71 -1.81 0.17", "H 2.36 -0.37 -0.58", "C -1.47 -1.06 0.44", "H -1.88 -1.59 -0.42", "H -2.27 -0.44 0.84", "H -1.22 -1.81 1.20", "C 0.43 1.13 1.42", "H -0.42 1.75 1.69", "H 0.72 0.56 2.30", "H 1.26 1.79 1.16", "H 3.34 3.03 -0.63", "Si -1.59 1.82 -1.89", "O 3.22 3.99 -2.96", "O 1.09 3.39 -1.67", "O 2.85 1.39 -2.47", "H -0.44 9.17 -0.68", "O -3.01 1.14 -1.41", "O -1.57 1.70 -3.55", "O -1.40 3.37 -1.34", "O -0.43 8.21 -0.66", "O 2.14 7.89 -1.32", "Si 2.92 4.43 -4.49", "O 4.54 -2.38 -1.08", "Si 3.87 0.65 -3.51", "O 1.51 -2.12 -4.54", "O 0.54 0.24 -4.22", "Si -0.18 4.39 -1.79", "Si 0.59 7.42 -1.63", "O 4.73 -0.55 -2.86", "O 0.51 2.87 -4.43", "O 4.84 1.79 -4.08", "O -3.24 -0.66 -3.33", "Si -0.35 1.52 -4.62", "O -1.04 -2.19 -3.79"]}, "run_times": ["the ground state of a slab in VASP, in PBEsol and then r²SCAN and then HSE06, with its answer to a field (109 atoms): 918 s on 16 vCPUs (AMD EPYC).", "a core hole of a slab in VASP, in PBEsol and then r²SCAN and then HSE06, 4 runs (109 atoms): 504 to 758 s each on 16 vCPUs (AMD EPYC, Intel Xeon)."]}